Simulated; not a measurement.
{"fragment": "Al(C2H5)3Cl", "formula": "AlC6H15Cl", "face": "RuAl(100)", "about": "Part of a network of reactions for the thermal atomic layer deposition of RuAl on itself. The slab was cut from the crystal at rev-vdW-DF2's lattice (a = 2.993 Å), and is 8.8 Å thick, with its lowest 57% of atoms held and Al outermost. In rev-vdW-DF2 it had the lowest surface energy of 8 endings of 5 low-index faces that aren't polar, each in its smallest cell, at chemical potentials midway between those of the film's equilibria with its two neighbouring solids. In rev-vdW-DF2's tests of this slab with Cl, CO and an adatom, a finer k-mesh than the energies' moved an energy of adsorption by up to 0.02 eV (0.9%), a wider cell (where the site was the same) by 0.02 eV (0.9%), and more held layers by 0.02 eV (1.2%), where the percentages are of those energies' mean size.", "method": "Plane-wave PAW DFT. rev-vdW-DF2 made the structures and vibrations, from starts that learned potentials proposed, and r²SCAN+rVV10, optB88-vdW and RPBE are single points on those structures. optB88-vdW is close kin to rev-vdW-DF2, so their agreement shows little, and RPBE has no dispersion, so it binds large fragments too weakly. A star marks what is adsorbed. Each fragment is alone in its cell on a clean face, where a film that grows is crowded and rough. Energies are electronic, with no zero-point energy unless they say so. The slab is Al48Ru36, with its lowest 48 atoms held, in a cell of 1.07 nm² by 27.5 Å, with a dipole correction. Its k-mesh is 2×2 shifted for structures and 3×3 for energies, which are extrapolated from a Gaussian smearing of 0.2 eV. Each energy had a search for lower electronic states. rev-vdW-DF2's also tested for a magnet, and the other methods have spin only where it found one. Free molecules and solids were relaxed in rev-vdW-DF2 too, in cells and meshes of their own, and each method has one cutoff for them and the slab. Atoms count as bonded within 1.22 times the sum of their covalent radii plus 0.1 Å, and hollows of different stacking aren't told apart. Wavenumbers are with the slab held still, so by the reduced mass the stretch of a bond to one of its atoms is too low, by up to about half where that atom is much the lighter.", "search": "The learned potential PET-MAD relaxed 112 starts, which were made by docking it at random sites. It then tried 96 changes to the lowest. Another learned potential relaxed 144 more starts. DFT relaxed 5 of the proposed structures.", "known_errors": ["Against 9 binding energies of H, O and small molecules on Ru, Rh and Ir, derived from measurements, the mean absolute error was 0.33 eV (29% of the mean size) in rev-vdW-DF2, 0.49 (43%) in r²SCAN+rVV10, 0.33 (29%) in optB88-vdW and 0.29 (25%) in RPBE. In rev-vdW-DF2, all of them were too strong. RPBE's error is mostly that of NH₃ and two alkanes, which it binds too weakly or not at all. In rev-vdW-DF2, 7 differences between them of over 0.2 eV (0.61 on average) were 25% off, and 100% had the right sign. So rev-vdW-DF2 missed our pass mark (0.2 eV and 25%, with differences under 50% off and 85% right in sign). Trends between faces are barely tested. No measured case had a halogen, a precursor or a large ligand, or was on Mo or a compound.", "In all 26 whole reactions that were checked against tabulated enthalpies (of metal halides, carbonyls and RuO₄), all four methods put the way from the gaseous precursor to the film too far uphill, by a mean 1.6 to 1.9 eV a molecule (47% to 57% of the mean size). Their spread doesn't show this error, and how it's shared among the steps is unknown.", "A random 75 early fragments were searched again, about three times as hard and from another seed. In rev-vdW-DF2 that found a state over 0.1 eV lower (3% of a mean formation energy) in 6 of them, by at most 0.8 eV. The larger ones among them had had about 50 to 65 starts on PET-MAD, where later ones have 112."], "first_starts_that_became_something_else_on_PET-MAD": {"Al(C2H5)2Cl* + C2H5*": 15, "Al(C2H5)3* + Cl*": 6}, "formation_energy_eV": {"reaction": "Al(solid) + 6 CH4(g) + HCl(g) → Al(C2H5)3Cl* + 5 H2(g)", "rev-vdW-DF2": 1.12, "r²SCAN+rVV10": 1.46, "optB88-vdW": 0.69, "RPBE": 3.01, "range": "2.32 eV, 148% of their mean size (0.77 eV without RPBE)", "signs": "agree"}, "in_rev-vdW-DF2": {"bonded": "C to 1 Al; Cl to 1 Al", "bonds_to_the_slab_Å": {"C2–Al(s)": [2.53], "Cl23–Al(s)": [2.38]}, "own_bonds_Å": {"Al1–C2": 2.03, "C2–C5": 1.52, "Al1–C9": 1.98, "C9–C12": 1.54, "Al1–C16": 1.98, "C16–C19": 1.54, "Al1–Cl23": 2.39}, "bader_charge_e": -0.99, "bader_charges_e": {"Al1": 2.27, "C2": -0.66, "C5": 0.03, "C9": -0.64, "C12": 0.03, "C16": -0.64, "C19": 0.03, "Cl23": -0.89}, "work_function_eV": {"clean": 3.36, "with_it": 3.98}, "largest_move_of_a_slab_atom_Å": 0.16, "structure_Å": "Al1 0.00 0.00 4.01; C2 -1.24 0.82 2.63; H3 -0.52 1.45 2.06; H4 -1.54 -0.08 2.06; C5 -2.42 1.61 3.16; H6 -2.09 2.46 3.78; H7 -3.07 2.04 2.37; H8 -3.07 0.98 3.79; C9 1.14 1.37 4.88; H10 1.97 0.88 5.42; H11 0.55 1.89 5.66; C12 1.70 2.40 3.90; H13 2.35 3.16 4.38; H14 0.90 2.96 3.38; H15 2.31 1.92 3.11; C16 -0.83 -1.57 4.89; H17 -1.53 -1.23 5.67; H18 -0.06 -2.15 5.43; C19 -1.57 -2.50 3.91; H20 -2.40 -1.97 3.39; H21 -0.89 -2.87 3.12; H22 -2.02 -3.38 4.39; Cl23 1.55 -1.04 2.52; Al(s) -1.22 0.81 0.09; Al(s) 1.30 -0.87 0.16"}, "doubts": ["Some of these results are doubtful; see the notes after them."], "notes_on_the_results": {"doubts": ["It has a pose 0.18 eV lower in rev-vdW-DF2 that counts as broken, though its Al–C distance is only 2.81 Å, so its energy depends on where a bond is taken to end.", "In DFT 4 of its 5 starts didn't stay whole, and the lowest of those became Al(C2H5)2Cl* + C2H5*, so this minimum may be a high and short-lived one, whose energy is no guide to how strongly the face binds it."]}, "run_times": ["a search for a fragment's poses with the learned potential PET-MAD (107 atoms): 727 s on 16 vCPUs (Intel Xeon).", "relaxations with a learned potential, and not DFT (107 atoms): 35 s on one shared H100.", "rev-vdW-DF2 relaxation of a slab, 6 runs (84 to 107 atoms): 28 to 486 s each on 16 vCPUs (AMD EPYC, Intel Xeon).", "rev-vdW-DF2 single point on a slab, with a search for lower electronic states, 3 runs (84 to 107 atoms): 16 to 291 s each on 16 vCPUs (AMD EPYC).", "r²SCAN+rVV10 single point on a slab, with a search for lower electronic states, 2 runs (84 to 107 atoms): 105 to 506 s each on 16 vCPUs (AMD EPYC).", "optB88-vdW single point on a slab, with a search for lower electronic states, 2 runs (84 to 107 atoms): 30 to 124 s each on 16 vCPUs (AMD EPYC, Intel Xeon).", "RPBE single point on a slab, with a search for lower electronic states, 2 runs (84 to 107 atoms): 25 to 70 s each on 16 vCPUs (AMD EPYC, Intel Xeon).", "rev-vdW-DF2 force constants of an adsorbate by finite differences in the DFT code, 4 runs (107 atoms): 608 to 1,174 s each on 16 vCPUs (AMD EPYC, Intel Xeon)."]}